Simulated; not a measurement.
{"formula": "C22H27Cl2NSn", "space_group": "C2", "property": "Mössbauer parameters", "of": {"nucleus": "119Sn"}, "method": {"name": "r²SCAN+rVV10", "program": "dft", "known_error": "In our tests its isomer shifts missed 27 measured ones by 0.12 mm/s on average, and its splittings were typically a quarter off, and too large for tin(II)."}, "notes": ["The parameters are for atoms at rest. Velocities are for the γ ray of 23.87 keV. The splitting has the sign of eQVzz, for the excited level's tabulated quadrupole moment Q of −132 mb (Stone, IAEA, INDC(NDS)-0833, 2021).", "The isomer shift is against CaSnO₃ or SnO₂, from the density at the nucleus by a straight line that is fitted to the measured shifts of 27 sites. How well it ranks similar crystals hasn't been tested.", "Spin–orbit coupling is left out, which can move the gradients at and beside Sn. In our tests it moved some heavy elements' by next to nothing, and Bi's in Bi₂Se₃ by over half.", "The remaining notes are on the crystal's structure and ground state.", "In a crystal of molecules, the gap in r²SCAN+rVV10 was typically 35 to 45% narrower than by G₀W₀ in our tests."], "values": {"sites": {"Sn": {"isomer_shift_mm_per_s": 1.32, "quadrupole_splitting_mm_per_s": -3.28, "Vzz_1e21_V_per_m2": 39.5, "asymmetry": 0.07, "Vzz_axis": "at 90° to its shortest bond (to C)"}}}, "structure": {"cell": {"a": 14.344, "b": 9.62, "c": 10.13, "beta": 131.44}, "sites": [["N", "2a", 0, 0.0129, 0], ["H", "2b", 0, 0.0587, 0.5], ["H", "4c", 0.0016, 0.1659, 0.1509], ["H", "4c", 0.0408, 0.8597, 0.8961], ["H", "4c", 0.0403, 0.4673, 0.8536], ["H", "4c", 0.1164, 0.0324, 0.2747], ["H", "4c", 0.1349, 0.1658, 0.1708], ["H", "4c", 0.1391, 0.8585, 0.1308], ["H", "4c", 0.1594, 0.4437, 0.5215], ["H", "4c", 0.1307, 0.5474, 0.1514], ["H", "4c", 0.164, 0.1892, 0.5319], ["H", "4c", 0.1418, 0.2757, 0.8255], ["H", "4c", 0.1574, 0.9909, 0.0257], ["H", "4c", 0.1682, 0.6662, 0.9095], ["H", "4c", 0.1842, 0.9325, 0.5845], ["Sn", "2b", 0, 0.6874, 0.5], ["C", "2b", 0, 0.1714, 0.5], ["C", "2b", 0, 0.463, 0.5], ["C", "4c", 0.0683, 0.1013, 0.1612], ["C", "4c", 0.0901, 0.3887, 0.5143], ["C", "4c", 0.0912, 0.2439, 0.5166], ["C", "4c", 0.0913, 0.9236, 0.0141], ["C", "4c", 0.1236, 0.4186, 0.9706], ["C", "4c", 0.1613, 0.7923, 0.7273], ["C", "4c", 0.1741, 0.4636, 0.137], ["C", "4c", 0.1804, 0.3109, 0.9549], ["C", "4c", 0.2124, 0.7486, 0.8949], ["C", "4c", 0.2198, 0.8997, 0.7131], ["Cl", "4c", 0.1039, 0.6958, 0.3644]], "relaxed_in": "r²SCAN+rVV10", "starting_structure": "a measured one from the Crystallography Open Database"}, "ground_state": {"method": "r²SCAN+rVV10", "program": "dft", "energy_above_hull_meV_per_atom": 161, "magnetic_order": "none"}, "notes_on_the_results": {"notes": ["By Löwdin's projections, Sn's valence shell holds 1.10 s and 1.84 p electrons, of which the p orbital along the axis of Vzz holds 0.49 electrons, and the two across it 0.67 each on average. These counts move charge from anions to cations, so they compare only between sites with like neighbours, and to about 0.03 electron. In our tests an imbalance of under 0.2 electron followed the gradient poorly. In a few test crystals an s electron was worth about +3.6 mm/s of shift, and a p electron −0.4.", "The remaining notes are on the crystal's structure and ground state.", "Its volume ends 6% smaller than in the measured structure from which it began. The calculation leaves out thermal and zero-point expansion."]}, "run_times": {"this_property": ["r²SCAN+rVV10 single point with electric field gradients (53 atoms, 72 k-points): 24 s on 16 vCPUs (AMD EPYC).", "r²SCAN+rVV10 single point (53 atoms, 72 k-points): 35 s on 16 vCPUs (AMD EPYC).", "Together these used 16 vCPU-minutes."]}}